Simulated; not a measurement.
{"formula": "NiIr2Zn3", "space_group": "Cmmm", "property": "plasma frequency and Fermi velocity", "method": {"name": "r²SCAN", "program": "The DFT code and BoltzTraP2 26.3.1", "known_error": "In our tests on 28 metals, its plasma frequencies missed the measured ones by 13% in the median and were mostly too high, most of all in the magnets Fe and FeSn, at 1.7 and 2.6 times the measured."}, "notes": ["BoltzTraP2 interpolated the bands from 432 irreducible k-points. The sums over the Fermi surface are at 300 K, without spin–orbit coupling. The plasma frequency is Drude's, unscreened. All electrons are taken to have one mean free path λ, which isn't calculated. Correlations that make electrons heavier are left out."], "structure": {"cell": {"a": 4.136, "b": 12.379, "c": 3.04}, "sites": [["Ni", "2a", 0, 0, 0], ["Ir", "4i", 0, 0.3358, 0], ["Zn", "2c", 0.5, 0, 0.5], ["Zn", "4j", 0, 0.1619, 0.5]], "relaxed_in": "r²SCAN", "starting_structure": "a calculated one from the Alexandria database"}, "values": {"plasma_frequency_eV": 5.73, "rms_fermi_velocity_1e5_m_per_s": 6.52, "resistivity_times_mean_free_path_1e-16_ohm_m2": 10.6, "lowest_plasma_frequency_eV": 5.28, "highest_plasma_frequency_eV": 6.0, "resistivity_times_mean_free_path_along_best_axis_1e-16_ohm_m2": 9.78, "resistivity_times_mean_free_path_along_worst_axis_1e-16_ohm_m2": 12.0}, "ground_state": {"method": "r²SCAN", "program": "dft", "energy_above_hull_meV_per_atom": 26, "magnetic_order": "none"}, "notes_on_the_results": {"notes": ["The plasma frequency is 6.00 eV along a, 5.87 along c and 5.28 along b, with a root mean square of 5.73. On their own k-mesh, these sums have 0.38 states per eV and atom at the Fermi level.", "The resistivity times λ is 9.78 × 10⁻¹⁶ Ω m² along c, 10.2 along a and 12.0 along b, with a harmonic mean of 10.6.", "The remaining notes are on the crystal's structure and ground state.", "Spin–orbit coupling takes the ground state's density of states at the Fermi level from 0.40 to 0.49 per eV per atom."]}, "run_times": {"this_property": ["r²SCAN single point with band energies, 2 runs (6 atoms, 560 k-points): 14 s (bands at 170 k-points) and 17 s (bands at 320 k-points) on 4 vCPUs (AMD EPYC).", "r²SCAN single point with band energies (6 atoms, 560 k-points, bands at 432 k-points): 8 s on 16 vCPUs (AMD EPYC).", "BoltzTraP2, band interpolation and Boltzmann transport, 2 runs (6 atoms, 5 bands): 11 s (432 irreducible k-points) and 12 s (170 irreducible k-points) on 4 vCPUs (AMD EPYC).", "Together these used 5.7 vCPU-minutes."]}}